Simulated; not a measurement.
{"formula": "MnFe6Ga6", "space_group": "Immm", "property": "electric field gradients and quadrupole couplings", "method": {"name": "r²SCAN", "program": "dft", "known_error": "In our tests on 74 crystals, none a known magnet or with a U, 83 quadrupole couplings lay typically 10% from the measured ones, but small ones can be far off, and in four salts with nearly degenerate d orbitals Fe's Mössbauer splittings were mostly 1.6 to 3 times too large."}, "notes": ["The gradients are for atoms at rest. Vzz is the tensor's principal value of largest size. A coupling is the size of eQVzz/h, for the isotope's tabulated quadrupole moment Q (Stone, IAEA, INDC(NDS)-0833, 2021). A site's number counts its element's sites in the structure's order.", "The gradients are those of the magnetic state, whose order, uneven filling of the orbitals or slight distortion can give a site a gradient or an asymmetry that the structure's symmetry forbids. Where it makes a site's atoms differ, the largest is given. An NQR line leaves out the hyperfine field of that order, which would split it.", "The remaining notes are on the crystal's structure and ground state.", "r²SCAN can give a metal moments that are too large, or that the real one lacks, and can choose the wrong order."], "caution": "Some of these results are doubtful; see the notes after them.", "structure": {"cell": {"a": 4.951, "b": 8.422, "c": 8.55}, "sites": [["Mn", "2a", 0, 0, 0], ["Fe", "4h", 0, 0.2536, 0.5], ["Fe", "8k", 0.25, 0.25, 0.25], ["Ga", "4g", 0, 0.3086, 0], ["Ga", "4i", 0, 0, 0.3364], ["Ga", "4j", 0.5, 0, 0.1699]], "relaxed_in": "r²SCAN", "starting_structure": "a calculated one from the Alexandria database"}, "values": {"sites": {"Mn": {"Vzz_1e21_V_per_m2": 0.9, "asymmetry": 0.83, "isotope": "55Mn", "quadrupole_coupling_size_MHz": 7.16, "highest_NQR_line_MHz": 1.95}, "Fe1": {"Vzz_1e21_V_per_m2": -7.28, "asymmetry": 0.57}, "Fe2": {"Vzz_1e21_V_per_m2": -7.18, "asymmetry": 0.6}, "Ga1": {"Vzz_1e21_V_per_m2": 13.7, "asymmetry": 0.05, "Vzz_axis": "along b (towards a neighbouring Mn)", "isotope": "69Ga", "quadrupole_coupling_size_MHz": 56.5, "highest_NQR_line_MHz": 28.3}, "Ga2": {"Vzz_1e21_V_per_m2": -12.5, "asymmetry": 0.33, "Vzz_axis": "along b", "isotope": "69Ga", "quadrupole_coupling_size_MHz": 51.9, "highest_NQR_line_MHz": 26.4}, "Ga3": {"Vzz_1e21_V_per_m2": -11.9, "asymmetry": 0.37, "Vzz_axis": "along b", "isotope": "69Ga", "quadrupole_coupling_size_MHz": 49.1, "highest_NQR_line_MHz": 25.1}}}, "ground_state": {"method": "r²SCAN", "program": "dft", "energy_above_hull_meV_per_atom": 0, "magnetic_order": "ferromagnetic"}, "notes_on_the_results": {"notes": ["By Löwdin's projections, Ga1's p orbital along the axis of Vzz holds 0.64 electrons, and the two across it 0.89 each on average; Ga2's p orbital along the axis of Vzz holds 1.00 electrons, and the two across it 0.71 each on average; Ga3's p orbital along the axis of Vzz holds 1.02 electrons, and the two across it 0.78 each on average. These counts move charge from anions to cations, so they compare only between sites with like neighbours, and to about 0.03 electron. In our tests such counts followed large changes of a gradient, but not always those of about 10%.", "At Mn, Fe1 and Fe2, a coarser mesh of k-points may change the gradient by up to a quarter, or by 0.04 × 10²¹ V/m² where it is small.", "Where the asymmetry is near 1, Vzz's sign and axis say little."]}, "run_times": {"this_property": ["r²SCAN single point with electric field gradients, 2 runs (13 atoms, spin-polarised): 36 s (500 k-points) and 85 s (1,215 k-points) on 16 vCPUs (AMD EPYC).", "r²SCAN single point (13 atoms, 500 k-points, spin-polarised): 45 s on 16 vCPUs (AMD EPYC).", "Together these used 44 vCPU-minutes."]}}